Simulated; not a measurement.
{"formula": "MgIrGa2", "space_group": "P2_1/c", "property": "electric field gradients and quadrupole couplings", "method": {"name": "r²SCAN", "program": "our DFT code", "known_error": "In our tests on 74 crystals, 83 quadrupole couplings of various elements lay typically 10% from the measured ones, and within 25% four times in five, though small ones can be far off."}, "notes": ["The gradients are for atoms at rest. Vzz is the tensor's principal value of largest size. A coupling is the size of eQVzz/h, for the isotope's tabulated quadrupole moment Q (Stone, IAEA, INDC(NDS)-0833, 2021). A site's number counts its element's sites in the structure's order. The gradients are calculated with harder PAW data than usual, which can change the gradients at elements other than Ir by about a tenth.", "Spin–orbit coupling is left out, which can move the gradients at and beside Ir. In our tests it moved some heavy elements' by next to nothing, and Bi's in Bi₂Se₃ by over half.", "The gradient at Ir is less sure than the known error says. In our repeats of gradients over 0.3 × 10²¹ V/m² that passed our other checks, our DFT code's and VASP's sizes differed by over a quarter at 17 of 48 sites of Ni and 12 of 44 of Ir, against 4% of all others.", "The remaining notes are on the crystal's structure and ground state.", "In an intermetallic compound, boride, carbide or silicide of a transition metal, the gap in r²SCAN can be too wide as well as too narrow."], "caution": "Some of these results are doubtful; see the notes after them.", "structure": {"cell": {"a": 5.228, "b": 7.523, "c": 8.189, "beta": 125.07}, "sites": [["Mg", "4e", 0.1939, 0.0487, 0.3057], ["Ir", "4e", 0.2903, 0.1029, 0.6965], ["Ga", "4e", 0.2209, 0.7234, 0.0835], ["Ga", "4e", 0.3731, 0.1359, 0.0324]], "relaxed_in": "r²SCAN", "starting_structure": "a guess, made by putting other elements into another crystal's structure, and relaxing or resizing it with learned potentials"}, "values": {"sites": {"Mg": {"Vzz_1e21_V_per_m2": -1.4, "asymmetry": 0.23, "isotope": "25Mg", "quadrupole_coupling_size_MHz": 6.72, "highest_NQR_line_MHz": 2.0}, "Ga1": {"Vzz_1e21_V_per_m2": -15.3, "asymmetry": 0.96, "isotope": "69Ga", "quadrupole_coupling_size_MHz": 63.1, "highest_NQR_line_MHz": 36.1}, "Ga2": {"Vzz_1e21_V_per_m2": 15.5, "asymmetry": 0.24, "isotope": "69Ga", "quadrupole_coupling_size_MHz": 64.0, "highest_NQR_line_MHz": 32.3}}}, "ground_state": {"method": "r²SCAN", "program": "our DFT code", "energy_above_hull_meV_per_atom": 0, "magnetic_order": "none"}, "notes_on_the_results": {"notes": ["By Löwdin's projections, Ir's d orbitals hold 8.25 electrons, and dxy + dx²−y² − (dxz + dyz)/2 − dz² is +0.06, with z along the axis of Vzz. These counts move charge from anions to cations, so they compare only between sites with like neighbours, and to about 0.03 electron. A positive imbalance makes Vzz more positive, but uneven p orbitals, which aren't counted, often outweigh it.", "Where the asymmetry is near 1, Vzz's sign and axis say little.", "The remaining notes are on the crystal's structure and ground state.", "Learned potentials relaxed some other structures of this formula and put them higher, and DFT didn't calculate them, so one may still be lower."]}, "run_times": {"this_property": ["Our DFT code, r²SCAN single point with electric field gradients (16 atoms, 160 k-points, 800 eV cutoff): 29 s on 16 vCPUs (AMD EPYC).", "Our DFT code, r²SCAN single point (16 atoms, 160 k-points): 16 s on 16 vCPUs (AMD EPYC).", "Together these used 12 vCPU-minutes."]}}